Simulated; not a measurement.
{"formula": "TiCrGaC", "space_group": "P-3m1", "property": "magnetic ground state among collinear orders", "method": {"name": "r²SCAN", "program": "dft", "known_error": "On metals of V to Ni other than oxides and halides in our tests, it told rightly whether a magnet has a net moment or is an antiferromagnet in 82 of 96, made strong magnets' net moments 14% too large on average, and gave moments to 13 of 22 that have no magnetic order. Its competing phases and elements may have used any of our builds. Put on one zero, their energies agreed within 0.13 meV per atom in nine of ten, but about one magnetic run in fifty ended in another state."}, "notes": ["The moments are spins alone, and a site's is that within a sphere whose radius is about 0.4 of its atom's shortest bond.", "r²SCAN puts the magnetic metals Cr, Fe and Co too low in energy beside many of their compounds, so one that has been made can seem unstable, most of all where that element is among its competing phases.", "Plain r²SCAN's moments in the antiferromagnetic metals that we tested were about right where the measured ones are large, but 1 to 2 μB too high where those are about 2 μB or less. Plain r²SCAN also gives moments, small or large, to many metals that have no magnetic order."], "caution": "Some of these results are doubtful; see the notes after them.", "values": {"magnetic_order": "antiferromagnetic", "kind_of_order_is_decided_in_this_method": true, "net_moment_μB_per_formula_unit": 0.0, "site_moments_μB": {"Cr": [2.02, -2.02], "Ga": [0.05, -0.05]}, "list_of_orders": [{"order": "the ground state's order (spins opposed in all of the Cr–Cr pairs at 2.67 Å and none at 11.04 Å)", "energy_meV_per_magnetic_atom": -157}, {"order": "spins opposed in all of the Cr–Cr pairs at 2.67 Å and all at 11.04 Å", "energy_meV_per_magnetic_atom": -155}, {"order": "spins opposed in 2/3 of the Cr–Cr pairs at 2.67 Å and 1/3 at 11.04 Å (1.4 μB on Cr)", "energy_meV_per_magnetic_atom": -47}, {"order": "spins opposed in 1/3 of the Cr–Cr pairs at 2.67 Å and 1/3 at 11.04 Å", "energy_meV_per_magnetic_atom": -7.1}, {"order": "parallel spins", "energy_meV_per_magnetic_atom": 0}]}, "structure": {"cell": {"a": 3.035, "c": 12.914}, "sites": [["Ti", "2d", "1/3", "2/3", 0.0892], ["Cr", "2d", "1/3", "2/3", 0.4221], ["Ga", "2d", "1/3", "2/3", 0.7407], ["C", "1a", 0, 0, 0], ["C", "1b", 0, 0, 0.5]], "relaxed_in": "r²SCAN", "starting_structure": "a calculated one from the Open Quantum Materials Database"}, "ground_state": {"method": "r²SCAN", "program": "dft", "energy_above_hull_meV_per_atom": 91}, "notes_on_the_results": {"notes": ["By their coarse meshes of k-points, the list's energies can be several meV off.", "Spins are opposed in all of the Cr–Cr pairs at 2.67 Å and in none at 3.03 Å. The spins form (001) layers 2.0 to 10.9 Å apart, two up and two down.", "This is the lowest state found from 23 collinear starts. The list's distances and energies, per Cr, are from rougher runs with fewer k-points, on one structure close to the final one. With the two compared states relaxed and with the full k-points, this state lies 121 meV per Cr below parallel spins. The list leaves out further states, from −3.3 up."]}}